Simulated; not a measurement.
{"formula": "AgPdZr2F11", "space_group": "C2/m", "property": "dielectric response", "method": {"name": "r²SCAN finite displacements for the vibrations and the Born charges, by forces and Berry phases, and HSE06 perturbation theory for the electronic permittivity, at 0 K, in its magnetic order and averaged over that order's domains", "program": "dft", "known_error": "In our tests of this method on magnetic insulators in which HSE06 gave a value, most of them with a U, the electronic permittivity was typically 5% from the measured one (12 crystals, whose mean errors reached 10%), and the static one typically 7% (15, many measured at room temperature, whose mean errors reached 21%), but no tested crystal had a moment on a 4d or 5d metal."}, "notes": ["Perturbation theory here doesn't take r²SCAN with spin, so the electronic permittivity is HSE06's, on the same structure.", "The indices and the reflectance, at normal incidence, hold well below the gap and above the vibrations, and the polarisability is by Clausius and Mossotti's relation. A single permittivity is a mean over directions, and the single index and the reflectance follow from the mean electronic permittivity. The principal indices are listed lowest first, and the birefringence is their spread.", "Tensors have x along a and y in the plane of a and b, and a Born tensor is that of the atom at its site's listed position, with a row for each direction of the field. An element's sites are numbered in the structure's order.", "The listed frequencies are harmonic, at Γ and transverse, with each degenerate set given once, and a negative one is imaginary. Stability away from Γ wasn't calculated.", "The remaining notes are on the crystal's structure and ground state.", "r²SCAN can choose the wrong magnetic order, or give one to a crystal that really has none."], "caution": "Some of these results are doubtful; see the notes after them.", "values": {"static_permittivity": 9.47, "electronic_permittivity": 2.38, "ionic_permittivity": 7.09, "refractive_index": 1.54, "principal_refractive_indices": [1.527, 1.546, 1.555], "birefringence": 0.028, "reflectance_below_the_gap": 0.046, "electronic_polarisability_Å3_per_formula_unit": 17.5, "static_permittivity_tensor": [[6.92, 0, -3.68], [0, 7.56, 0], [-3.68, 0, 13.9]], "electronic_permittivity_tensor": [[2.39, 0, 0.01], [0, 2.42, 0], [0.01, 0, 2.34]], "born_charges_e": [{"site": "Ag", "mean": 1.39, "tensor": [[1.46, 0, 0.05], [0, 1.55, 0], [0.1, 0, 1.17]]}, {"site": "Pd", "mean": 2.53, "tensor": [[2.55, 0, 0.13], [0, 2.65, 0], [0.01, 0, 2.38]]}, {"site": "Zr", "mean": 4.97, "tensor": [[4.94, 0, -0.05], [0, 4.96, 0], [-0.02, 0, 5.0]]}, {"site": "F1", "mean": -1.29, "tensor": [[-0.99, 0, 0.88], [0, -0.67, 0], [0.91, 0, -2.21]]}, {"site": "F2", "mean": -1.26, "tensor": [[-0.79, 0, 0.56], [0, -1.24, 0], [0.54, 0, -1.76]]}, {"site": "F3", "mean": -1.3, "tensor": [[-2.35, 0, -0.84], [0, -0.58, 0], [-0.83, 0, -0.99]]}, {"site": "F4", "mean": -1.2, "tensor": [[-2.01, 0, -0.66], [0, -0.61, 0], [-0.67, 0, -0.96]]}, {"site": "F5", "mean": -1.26, "tensor": [[-0.65, -0.29, 0.23], [-0.28, -2.15, 0.58], [0.23, 0.54, -0.98]]}], "infrared_active_frequencies_cm-1": [31, 37, 82, 106, 110, 112, 118, 131, 152, 167, 189, 203, 217, 246, 253, 266, 336, 378, 378, 427, 452, 487, 532, 616], "permittivity_that_each_adds": [2.51, 0.08, 0.27, 0.01, 0.21, 0.28, 0.19, 0.7, 0.27, 0.06, 0.28, 0.01, 0.08, 0.0, 0.27, 0.22, 0.06, 0.04, 0.32, 0.6, 0.07, 0.26, 0.29, 0.02], "other_optical_frequencies_cm-1": [-15, 73, 81, 115, 129, 160, 176, 201, 221, 240, 254, 322, 374, 448, 459, 503, 568, 601], "highest_polar_longitudinal_frequency_cm-1": 671}, "structure": {"cell": {"a": 9.461, "b": 6.992, "c": 7.842, "beta": 116.26}, "sites": [["Ag", "2a", 0, 0, 0], ["Pd", "2c", 0, 0, 0.5], ["Zr", "4i", 0.4931, 0, 0.7638], ["F", "2d", 0, 0.5, 0.5], ["F", "4g", 0, 0.3361, 0], ["F", "4i", 0.2555, 0, 0.6539], ["F", "4i", 0.2767, 0, 0.1078], ["F", "8j", 0.0171, 0.2151, 0.3081]], "relaxed_in": "r²SCAN", "starting_structure": "a measured one from the Crystallography Open Database"}, "ground_state": {"method": "r²SCAN", "program": "dft", "energy_above_hull_meV_per_atom": 22, "magnetic_order": "antiferromagnetic"}, "notes_on_the_results": {"notes": ["Of the 7.09 that the ions add to the mean permittivity, 2.51 comes from the vibration at 31 cm⁻¹ (kinetic energy 55% Ag and 41% F), 0.70 from that at 131 cm⁻¹ (76% F and 15% Zr) and 0.60 from that at 427 cm⁻¹ (80% F and 20% Zr).", "The lowest optical vibration's kinetic energy is 100% F, and the highest one's 97% F.", "The lowest frequency is too near zero to tell whether the crystal would distort, since for such a vibration a real one under 29 cm⁻¹ can't be told from an imaginary one.", "By site, the lowest vibration's kinetic energy is 31% F4, 25% F2, 25% F5 and 19% F3.", "Where the gap without exact exchange is narrow or closed, as it is here, HSE06's electronic permittivity can be far off.", "The structure's symmetry forbids piezoelectricity.", "For comparison, the crystal was relaxed again and calculated wholly in PBEsol, with a U of 3.5 eV on Pd. Its volume there is 0.7% smaller. That gives a mean electronic permittivity of 2.85 and a static one of 9.95, with the lowest vibration at 22 cm⁻¹. That relaxation, and any run in PBEsol with phonons or Berry phases, count in this record's times, but not in its values.", "The remaining notes are on the crystal's structure and ground state.", "Without a U, the gap in r²SCAN of a compound with moments on an open d shell can be several times too narrow."]}, "run_times": {"this_property": ["r²SCAN finite-difference Γ-point phonons with their ground state, 2 runs (30 atoms, spin-polarised): 76 min (60 k-points) and 3.6 h (216 k-points) on 16 vCPUs (AMD EPYC).", "r²SCAN single point with Berry-phase polarisation, 46 runs (30 atoms, 140 k-points, spin-polarised): 5.9 to 11 min each on 16 vCPUs, summing to 5.9 h.", "HSE06 single point (30 atoms, 16 k-points, spin-polarised): 80 s on 16 vCPUs (AMD EPYC).", "HSE06 DFPT permittivity and Born charges with their ground state (30 atoms, 16 k-points, spin-polarised): 27 min on 32 vCPUs (AMD EPYC).", "PBEsol+U single point, 2 runs (30 atoms, spin-polarised): 13 s (24 k-points) and 34 s (96 k-points) on 16 vCPUs (AMD EPYC).", "PBEsol+U relaxation (30 atoms, 24 k-points, spin-polarised, 6 steps): 24 s on 16 vCPUs (AMD EPYC).", "PBEsol+U single point with band energies, 2 runs (30 atoms, 96 k-points, spin-polarised): 47 s (bands at 68 k-points) and 72 s (bands at 117 k-points) on 16 vCPUs (AMD EPYC).", "PBEsol+U DFPT Γ-point phonons, permittivity and Born charges with their ground state (30 atoms, 60 k-points, 160-point k-mesh for the field's response in a reduced basis, spin-polarised): 78 min on 32 vCPUs (AMD EPYC).", "Together these used 229 vCPU-hours."]}}